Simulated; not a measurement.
{"formula": "Ba2ZrTiO6", "space_group": "Fm-3m", "property": "point defect", "of": {"defect": "O vacancy"}, "method": {"name": "HSE06 supercell at one k-point, with the atoms held where r²SCAN left them after a search in PBEsol, and corrected for its size", "program": "VASP 6.6.1, with our DFT code for the band gap and the permittivities, and pydefect 0.10.1 for the correction", "known_error": "Seven anion vacancies' levels were 0.5 eV from measured ones on average."}, "notes": ["Charges from +2 to 0 were calculated, in a supercell of 60 atoms whose images lie 10.0 Å apart. There, at one mean-value k-point, away from Γ, VASP relaxed six defect structures with PBEsol, and then, with r²SCAN, the best at each charge that the defect held. A relaxation stops, often at its first step in the second functional, once it is predicted to gain under 4 meV more in the first or 8 meV in the second, and that gain is counted. One that runs out of steps may have up to 50 meV left. The size correction (after Kumagai and Oba) uses a static permittivity of 130.", "The remaining notes are on the crystal's structure and ground state.", "The gap in r²SCAN is typically 20 to 30% too narrow, by our tests."], "caution": "Some of these results are doubtful; see the notes after them.", "values": {"host_band_gap_eV": 3.87, "stable_charges": [2, 1, 0], "further_charges_may_be_stable": true, "transition_levels": [{"charges": "+2/+1", "above_valence_band_eV": 3.63, "below_conduction_band_eV": 0.23}, {"charges": "+1/0", "above_valence_band_eV": 3.82, "below_conduction_band_eV": 0.05}]}, "structure": {"cell": {"a": 8.191}, "sites": [["Ba", "8c", 0.25, 0.25, 0.25], ["Zr", "4a", 0, 0, 0], ["Ti", "4b", 0.5, 0.5, 0.5], ["O", "24e", 0.2573, 0, 0]], "relaxed_in": "r²SCAN", "starting_structure": "a calculated one from the Open Quantum Materials Database"}, "ground_state": {"method": "r²SCAN", "program": "our DFT code", "energy_above_hull_meV_per_atom": 1, "magnetic_order": "none"}, "notes_on_the_results": {"notes": ["VASP then ran HSE06 on three of the defect's structures and on the perfect cell, with the atoms held. Those are the states that were stable in r²SCAN or might become so, and the hybrid hasn't tested any other charge. The valence-band top is the perfect cell's highest level, moved by r²SCAN's step from its k-point to the true top, and the gap of 3.9 eV is HSE06's by our DFT code.", "As the Fermi level rises through the gap, the defect's charge goes from +2 to +1, then 0. (+2/+1) lies 3.63 eV above the valence-band top and 0.23 eV below the conduction-band bottom. (+1/0) lies 3.82 eV above the valence-band top and 0.05 eV below the conduction-band bottom. No negative state was found to be stable in the gap.", "Counting from the valence-band top, the study from r²SCAN's energies, in the same gap, has (+2/+1) at 3.67 eV; (+1/0) unsettled at 3.68 eV. That study's energy at a charge of +1 isn't plain r²SCAN's, whose self-interaction tends to spread a carrier. The trapped electron's energy is taken from its orbital, as calculated in the same structure without that carrier.", "At a charge of +2, its nearest Ti (at first 1.99 Å away) moves about 0.2 Å outwards, and its nearest Zr (at first 2.11 Å away) moves about 0.2 Å outwards. At a charge of +1, with one unpaired electron and 67% of the atoms' spin on one Ti, its nearest Ti (at first 1.99 Å away) moves about 0.15 Å outwards, and its nearest Zr (at first 2.11 Å away) moves about 0.15 Å outwards. At a charge of 0, its nearest Ti (at first 1.99 Å away) moves about 0.05 Å outwards, and its nearest Zr (at first 2.11 Å away) moves about 0.1 Å outwards.", "At a charge of +1, HSE06 leaves a force of 1.4 eV/Å, net of any in the perfect cell, on an atom, so that state might gain up to some tenths of an eV by relaxing.", "No run was made at a negative charge, since the search stops where PBEsol shows no level of the defect's own for more electrons, so such a state isn't ruled out.", "The charge +1 is stable by only 0.09 eV, which is within this method's error, so it may not be stable at all. In such a compound of Ti, HSE06's gap may be too wide as well as too narrow, and the levels' depths err with it."]}, "run_times": {"this_property": ["Our DFT code, r²SCAN single point (10 atoms, 4×4×4 k-mesh): 6 s on 4 vCPUs (AMD EPYC).", "Our DFT code, HSE06 single point (10 atoms, 4×4×4 k-mesh): 10 s on 16 vCPUs (AMD EPYC).", "Our DFT code, r²SCAN single point with band energies (10 atoms, 5×5×5 k-mesh, bands at 4 k-points): 5 s on 4 vCPUs (AMD EPYC).", "Our DFT code, r²SCAN DFPT Γ-point phonons, permittivity and Born charges with their ground state (10 atoms, 5×5×5 k-mesh, further k-points of its own for the field's response): 14 s on 16 vCPUs (AMD EPYC).", "pydefect, finite-size charge corrections, 9 runs: 2 to 4 s each on 4 vCPUs, summing to 24 s.", "Its runs, timed or not, include those on the perfect crystal, and the semilocal search for the defect's structures."]}}